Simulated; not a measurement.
{"material": "amorphous Y₀.₉Ge₀.₁O₁.₅₅ on 4H-SiC", "family": "amorphous insulators on GaN and silicon carbide", "design": {"channel": "4H-SiC", "host": "Y", "guest": "Ge", "share": 0.1, "nitrogen": 0}, "what": "one periodic stack of amorphous Y₀.₉Ge₀.₁O₁.₅₅ and 4H-SiC(0001), with two interfaces", "formula": "Y34C120Ge4H24O71Si120", "method": "Quenched from the melt with the learned potential PET-MAD, and partly relaxed in r²SCAN with the channel's inner planes held. The barriers use this stack's line-up, HSE06 edges for the channel, and dielectric-dependent PBE0 edges for the vibrating glass. The channel is two mirrored halves, whose backs are capped with hydrogen and face each other across a gap.", "check_against_measurements": {"summary": "Barriers for holes were compared with 18 photoemission values from three groups, mostly of simple oxides on GaN. A change of insulator within one group's values was 0.63 eV off, against 1.03 eV for predicting no change, but among the metal oxides alone it was hardly better than predicting no change. Barriers for electrons failed the same check (1.6 eV off, no better than no change), and oxynitrides, the interface's own dipole and the other properties are unchecked.", "properties": {"barrier for holes": {"bar": "missed, with an error in a change of 0.63 eV, where 0.5 was allowed and predicting no change gives 1.03", "least_change_taken_as_resolved": "0.65 eV"}}, "failed": {"barrier for electrons": "an error in a change of 1.63 eV, against a bar of 0.50 and 1.60 for predicting no change"}}, "known_limit": "Against 12 measured cases on GaN and SiC, ten of this method's conduction edges were within about 0.8 eV, as often high as low. MgO's was about 3 eV too low, and that of an oxide of Al and Ti 1.5 eV too high. So a change in the barrier for electrons between insulators was no better than predicting none.", "caveats": ["By our own rule, a cell is partly crystallised if its cations' strongest Bragg peak is over half a perfect crystal's. Glassy ones have 0.15 to 0.4 of it, and some lie between.", "The hybrid's gaps of these glasses can miss those of real films by about 2 eV either way. Silica's is 9.9 eV against a measured 8.9 (Afanas'ev and Stesmans, 2000), and MgO's barriers on GaN are 2.3 eV for holes and 0.1 for electrons, against a measured 1.2 and 2.8 (Supardan and colleagues, 2019)."], "quench_ps": 13.8, "partly_crystallised": false, "strongest_bragg_peak_of_the_cations": 0.335, "barriers_ev": {"electrons": null, "holes": null}, "r2scan_gap_at_one_k_point_ev": 0.045, "largest_force_left_ev_angstrom": 1.117, "structure_from_learned_potential": {"lattice_angstrom": [[9.228, 5.328, 0.0], [-9.228, 5.328, 0.0], [0.0, 0.0, 45.352]], "sites_fractional": [["Si", 0.007, 0.5111, 0.6031], ["Si", 0.1748, 0.8403, 0.6048], ["Si", 0.0074, 0.0029, 0.605], ["Si", 0.1687, 0.3352, 0.6053], ["Si", 0.3371, 0.6743, 0.6057], ["Si", 0.3403, 0.1726, 0.6059], ["Si", 0.5027, 0.5019, 0.6056], ["Si", 0.6684, 0.8335, 0.6056], ["Si", 0.5053, 0.0098, 0.6055], ["Si", 0.6795, 0.3409, 0.6041], ["Si", 0.8424, 0.6724, 0.6054], ["Si", 0.8314, 0.1612, 0.6033], ["C", 0.1739, 0.6732, 0.5898], ["C", 0.3393, 0.0074, 0.5907], ["C", 0.1724, 0.1712, 0.5911], ["C", 0.3358, 0.5041, 0.5917], ["C", 0.5045, 0.8395, 0.5917], ["C", 0.5067, 0.3377, 0.5915], ["C", 0.6701, 0.6682, 0.5916], ["C", 0.8367, 0.9977, 0.5905], ["C", 0.6707, 0.1703, 0.5898], ["C", 0.84, 0.5072, 0.5895], ["C", 0.0062, 0.8377, 0.5906], ["C", 0.001, 0.3353, 0.5916], ["Si", 0.1682, 0.668, 0.5487], ["Si", 0.3343, 0.0015, 0.5492], ["Si", 0.1678, 0.1673, 0.5493], ["Si", 0.3337, 0.5008, 0.5495], ["Si", 0.5006, 0.8344, 0.5495], ["Si", 0.5009, 0.3339, 0.5494], ["Si", 0.6672, 0.6669, 0.5495], ["Si", 0.8336, 0.9989, 0.549], ["Si", 0.6669, 0.167, 0.5487], ["Si", 0.8342, 0.5014, 0.5485], ["Si", 0.0009, 0.8339, 0.5491], ["Si", 0.0001, 0.3336, 0.5492], ["C", 0.1667, 0.5, 0.535], ["C", 0.3333, 0.8333, 0.535], ["C", 0.1667, 1.0, 0.535], ["C", 0.3333, 0.3333, 0.535], ["C", 0.5, 0.6667, 0.535], ["C", 0.5, 0.1667, 0.535], ["C", 0.6667, 0.5, 0.535], ["C", 0.8333, 0.8333, 0.535], ["C", 0.6667, 1.0, 0.535], ["C", 0.8333, 0.3333, 0.535], ["C", 0.0, 0.6667, 0.535], ["C", 0.0, 0.1667, 0.535], ["Si", 0.1667, 0.5, 0.4932], ["Si", 0.3333, 0.8333, 0.4932], ["Si", 0.1667, 1.0, 0.4932], ["Si", 0.3333, 0.3333, 0.4932], ["Si", 0.5, 0.6667, 0.4932], ["Si", 0.5, 0.1667, 0.4932], ["Si", 0.6667, 0.5, 0.4932], ["Si", 0.8333, 0.8333, 0.4932], ["Si", 0.6667, 1.0, 0.4932], ["Si", 0.8333, 0.3333, 0.4932], ["Si", 0.0, 0.6667, 0.4932], ["Si", 0.0, 0.1667, 0.4932], ["C", 0.1667, 0.6667, 0.4793], ["C", 0.3333, 0.0, 0.4793], ["C", 0.1667, 0.1667, 0.4793], ["C", 0.3333, 0.5, 0.4793], ["C", 0.5, 0.8333, 0.4793], ["C", 0.5, 0.3333, 0.4793], ["C", 0.6667, 0.6667, 0.4793], ["C", 0.8333, 0.0, 0.4793], ["C", 0.6667, 0.1667, 0.4793], ["C", 0.8333, 0.5, 0.4793], ["C", 0.0, 0.8333, 0.4793], ["C", 0.0, 0.3333, 0.4793], ["Si", 0.1667, 0.6667, 0.4377], ["Si", 0.3333, 0.0, 0.4377], ["Si", 0.1667, 0.1667, 0.4377], ["Si", 0.3333, 0.5, 0.4377], ["Si", 0.5, 0.8333, 0.4377], ["Si", 0.5, 0.3333, 0.4377], ["Si", 0.6667, 0.6667, 0.4377], ["Si", 0.8333, 0.0, 0.4377], ["Si", 0.6667, 0.1667, 0.4377], ["Si", 0.8333, 0.5, 0.4377], ["Si", 0.0, 0.8333, 0.4377], ["Si", 0.0, 0.3333, 0.4377], ["C", 1.0, 0.5, 0.4239], ["C", 0.1667, 0.8333, 0.4239], ["C", 0.0, 0.0, 0.4239], ["C", 0.1667, 0.3333, 0.4239], ["C", 0.3333, 0.6667, 0.4239], ["C", 0.3333, 0.1667, 0.4239], ["C", 0.5, 0.5, 0.4239], ["C", 0.6667, 0.8333, 0.4239], ["C", 0.5, 1.0, 0.4239], ["C", 0.6667, 0.3333, 0.4239], ["C", 0.8333, 0.6667, 0.4239], ["C", 0.8333, 0.1667, 0.4239], ["Si", 1.0, 0.5, 0.3822], ["Si", 0.1667, 0.8333, 0.3822], ["Si", 0.0, 0.0, 0.3822], ["Si", 0.1667, 0.3333, 0.3822], ["Si", 0.3333, 0.6667, 0.3822], ["Si", 0.3333, 0.1667, 0.3822], ["Si", 0.5, 0.5, 0.3822], ["Si", 0.6667, 0.8333, 0.3822], ["Si", 0.5, 1.0, 0.3822], ["Si", 0.6667, 0.3333, 0.3822], ["Si", 0.8333, 0.6667, 0.3822], ["Si", 0.8333, 0.1667, 0.3822], ["C", 0.1667, 0.6667, 0.3683], ["C", 0.3333, 0.0, 0.3683], ["C", 0.1667, 0.1667, 0.3683], ["C", 0.3333, 0.5, 0.3683], ["C", 0.5, 0.8333, 0.3683], ["C", 0.5, 0.3333, 0.3683], ["C", 0.6667, 0.6667, 0.3683], ["C", 0.8333, 0.0, 0.3683], ["C", 0.6667, 0.1667, 0.3683], ["C", 0.8333, 0.5, 0.3683], ["C", 0.0, 0.8333, 0.3683], ["C", 0.0, 0.3333, 0.3683], ["H", 0.1667, 0.6667, 0.3447], ["H", 0.3333, 0.0, 0.3447], ["H", 0.1667, 0.1667, 0.3447], ["H", 0.3333, 0.5, 0.3447], ["H", 0.5, 0.8333, 0.3447], ["H", 0.5, 0.3333, 0.3447], ["H", 0.6667, 0.6667, 0.3447], ["H", 0.8333, 0.0, 0.3447], ["H", 0.6667, 0.1667, 0.3447], ["H", 0.8333, 0.5, 0.3447], ["H", 0.0, 0.8333, 0.3447], ["H", 0.0, 0.3333, 0.3447], ["Si", 0.0025, 0.5066, 0.9999], ["Si", 0.1696, 0.8388, 0.9991], ["Si", 0.992, 0.9963, 1.0], ["Si", 0.1679, 0.3375, 0.999], ["Si", 0.3342, 0.6736, 0.0005], ["Si", 0.3287, 0.1663, 0.9975], ["Si", 0.4987, 0.4997, 0.9991], ["Si", 0.6633, 0.8351, 0.9999], ["Si", 0.503, 0.0036, 0.9995], ["Si", 0.6697, 0.3328, 0.9986], ["Si", 0.8309, 0.6646, 0.9991], ["Si", 0.8352, 0.1697, 0.9993], ["C", 0.1672, 0.6717, 0.0144], ["C", 0.3345, 0.0044, 0.0135], ["C", 0.1634, 0.1668, 0.0128], ["C", 0.3337, 0.5027, 0.0136], ["C", 0.4999, 0.8369, 0.0147], ["C", 0.4991, 0.3318, 0.0123], ["C", 0.6653, 0.6667, 0.0136], ["C", 0.8307, 0.0013, 0.0144], ["C", 0.6689, 0.1689, 0.014], ["C", 0.8328, 0.5005, 0.0139], ["C", 0.9986, 0.8326, 0.0134], ["C", 0.0027, 0.3381, 0.0136], ["Si", 0.1667, 0.6677, 0.0554], ["Si", 0.3336, 0.0011, 0.0549], ["Si", 0.1662, 0.1667, 0.0547], ["Si", 0.3334, 0.5004, 0.0551], ["Si", 0.5001, 0.8341, 0.0555], ["Si", 0.4998, 0.3325, 0.0545], ["Si", 0.6664, 0.6665, 0.055], ["Si", 0.8327, 0.0003, 0.0554], ["Si", 0.6671, 0.1671, 0.0551], ["Si", 0.833, 0.4999, 0.0552], ["Si", 0.9997, 0.8329, 0.055], ["Si", 0.0006, 0.3342, 0.055], ["C", 0.1667, 0.5, 0.0693], ["C", 0.3333, 0.8333, 0.0693], ["C", 0.1667, 1.0, 0.0693], ["C", 0.3333, 0.3333, 0.0693], ["C", 0.5, 0.6667, 0.0693], ["C", 0.5, 0.1667, 0.0693], ["C", 0.6667, 0.5, 0.0693], ["C", 0.8333, 0.8333, 0.0693], ["C", 0.6667, 1.0, 0.0693], ["C", 0.8333, 0.3333, 0.0693], ["C", 0.0, 0.6667, 0.0693], ["C", 0.0, 0.1667, 0.0693], ["Si", 0.1667, 0.5, 0.111], ["Si", 0.3333, 0.8333, 0.111], ["Si", 0.1667, 1.0, 0.111], ["Si", 0.3333, 0.3333, 0.111], ["Si", 0.5, 0.6667, 0.111], ["Si", 0.5, 0.1667, 0.111], ["Si", 0.6667, 0.5, 0.111], ["Si", 0.8333, 0.8333, 0.111], ["Si", 0.6667, 1.0, 0.111], ["Si", 0.8333, 0.3333, 0.111], ["Si", 0.0, 0.6667, 0.111], ["Si", 0.0, 0.1667, 0.111], ["C", 0.1667, 0.6667, 0.1249], ["C", 0.3333, 0.0, 0.1249], ["C", 0.1667, 0.1667, 0.1249], ["C", 0.3333, 0.5, 0.1249], ["C", 0.5, 0.8333, 0.1249], ["C", 0.5, 0.3333, 0.1249], ["C", 0.6667, 0.6667, 0.1249], ["C", 0.8333, 0.0, 0.1249], ["C", 0.6667, 0.1667, 0.1249], ["C", 0.8333, 0.5, 0.1249], ["C", 0.0, 0.8333, 0.1249], ["C", 0.0, 0.3333, 0.1249], ["Si", 0.1667, 0.6667, 0.1666], ["Si", 0.3333, 0.0, 0.1666], ["Si", 0.1667, 0.1667, 0.1666], ["Si", 0.3333, 0.5, 0.1666], ["Si", 0.5, 0.8333, 0.1666], ["Si", 0.5, 0.3333, 0.1666], ["Si", 0.6667, 0.6667, 0.1666], ["Si", 0.8333, 0.0, 0.1666], ["Si", 0.6667, 0.1667, 0.1666], ["Si", 0.8333, 0.5, 0.1666], ["Si", 0.0, 0.8333, 0.1666], ["Si", 0.0, 0.3333, 0.1666], ["C", 1.0, 0.5, 0.1803], ["C", 0.1667, 0.8333, 0.1803], ["C", 0.0, 0.0, 0.1803], ["C", 0.1667, 0.3333, 0.1803], ["C", 0.3333, 0.6667, 0.1803], ["C", 0.3333, 0.1667, 0.1803], ["C", 0.5, 0.5, 0.1803], ["C", 0.6667, 0.8333, 0.1803], ["C", 0.5, 1.0, 0.1803], ["C", 0.6667, 0.3333, 0.1803], ["C", 0.8333, 0.6667, 0.1803], ["C", 0.8333, 0.1667, 0.1803], ["Si", 1.0, 0.5, 0.2221], ["Si", 0.1667, 0.8333, 0.2221], ["Si", 0.0, 0.0, 0.2221], ["Si", 0.1667, 0.3333, 0.2221], ["Si", 0.3333, 0.6667, 0.2221], ["Si", 0.3333, 0.1667, 0.2221], ["Si", 0.5, 0.5, 0.2221], ["Si", 0.6667, 0.8333, 0.2221], ["Si", 0.5, 1.0, 0.2221], ["Si", 0.6667, 0.3333, 0.2221], ["Si", 0.8333, 0.6667, 0.2221], ["Si", 0.8333, 0.1667, 0.2221], ["C", 0.1667, 0.6667, 0.236], ["C", 0.3333, 0.0, 0.236], ["C", 0.1667, 0.1667, 0.236], ["C", 0.3333, 0.5, 0.236], ["C", 0.5, 0.8333, 0.236], ["C", 0.5, 0.3333, 0.236], ["C", 0.6667, 0.6667, 0.236], ["C", 0.8333, 0.0, 0.236], ["C", 0.6667, 0.1667, 0.236], ["C", 0.8333, 0.5, 0.236], ["C", 0.0, 0.8333, 0.236], ["C", 0.0, 0.3333, 0.236], ["H", 0.1667, 0.6667, 0.2596], ["H", 0.3333, 0.0, 0.2596], ["H", 0.1667, 0.1667, 0.2596], ["H", 0.3333, 0.5, 0.2596], ["H", 0.5, 0.8333, 0.2596], ["H", 0.5, 0.3333, 0.2596], ["H", 0.6667, 0.6667, 0.2596], ["H", 0.8333, 0.0, 0.2596], ["H", 0.6667, 0.1667, 0.2596], ["H", 0.8333, 0.5, 0.2596], ["H", 0.0, 0.8333, 0.2596], ["H", 0.0, 0.3333, 0.2596], ["O", 0.3107, 0.1589, 0.961], ["O", 0.5169, 0.8692, 0.853], ["O", 0.056, 0.3337, 0.8184], ["Ge", 0.7897, 0.458, 0.7194], ["Y", 0.4964, 0.8686, 0.6747], ["Y", 0.5426, 0.2308, 0.6716], ["O", 0.5692, 0.9276, 0.7581], ["O", 0.9463, 0.6253, 0.7166], ["Y", 0.3773, 0.0265, 0.9323], ["Y", 0.5978, 0.1705, 0.8592], ["Y", 0.8427, 0.9858, 0.6715], ["O", 0.0803, 0.5855, 0.8544], ["O", 0.3331, 0.6819, 0.9652], ["O", 0.7649, 0.904, 0.8912], ["O", 0.497, 0.5, 0.6421], ["O", 0.7826, 0.7302, 0.7611], ["O", 0.3634, 0.492, 0.8519], ["O", 0.8203, 0.1387, 0.6391], ["O", 0.0456, 0.9366, 0.7835], ["Y", 0.099, 0.3472, 0.7293], ["Y", 0.9859, 0.9423, 0.8691], ["O", 0.3363, 0.8549, 0.804], ["O", 0.7033, 0.3465, 0.6395], ["Ge", 0.3037, 0.2433, 0.7398], ["Y", 0.5751, 0.6975, 0.8659], ["Y", 0.1013, 0.6956, 0.6752], ["O", 0.5126, 0.0279, 0.6415], ["O", 0.6601, 0.8341, 0.9646], ["O", 0.1263, 0.4973, 0.6925], ["O", 0.8482, 0.1836, 0.9642], ["O", 0.2346, 0.2102, 0.8171], ["O", 0.8381, 0.5326, 0.808], ["Y", 0.8491, 0.5351, 0.8587], ["Y", 0.0687, 0.3852, 0.868], ["Y", 0.3369, 0.5425, 0.9352], ["O", 0.1637, 0.3319, 0.6418], ["O", 0.6917, 0.9714, 0.7048], ["O", 0.7535, 0.3728, 0.7544], ["Y", 0.3222, 0.5083, 0.6719], ["Ge", 0.7497, 0.0596, 0.8982], ["O", 0.5075, 0.0104, 0.9642], ["O", 0.825, 0.6582, 0.9631], ["O", 0.1799, 0.8503, 0.9634], ["O", 0.0161, 0.5284, 0.6389], ["O", 0.8243, 0.9593, 0.8146], ["Y", 0.945, 0.3339, 0.6639], ["O", 0.1116, 0.1104, 0.7375], ["O", 0.8331, 0.3155, 0.871], ["O", 0.499, 0.2299, 0.9024], ["Y", 0.5951, 0.9279, 0.8071], ["O", 0.0063, 0.5209, 0.9642], ["O", 0.9117, 0.2222, 0.7607], ["O", 0.9989, 0.1902, 0.6909], ["Y", 0.9954, 0.8547, 0.7361], ["Y", 0.2653, 0.0209, 0.7996], ["O", 0.2509, 0.9223, 0.7503], ["Y", 0.0659, 0.7019, 0.9274], ["O", 0.6407, 0.4489, 0.701], ["O", 0.3693, 0.0687, 0.8461], ["O", 0.8512, 0.6754, 0.6412], ["Y", 0.8908, 0.3493, 0.9322], ["Y", 0.1066, 0.1471, 0.9336], ["Y", 0.6836, 0.6333, 0.6719], ["O", 0.8379, 0.5274, 0.9097], ["Y", 0.1793, 0.1422, 0.6763], ["O", 0.7772, 0.7067, 0.8534], ["O", 0.3491, 0.1827, 0.6426], ["O", 0.6632, 0.8269, 0.6423], ["Y", 0.6158, 0.347, 0.7954], ["Y", 0.0226, 0.132, 0.7908], ["O", 0.4689, 0.6823, 0.7869], ["O", 0.4902, 0.4908, 0.9632], ["O", 0.5042, 0.0547, 0.703], ["O", 0.1279, 0.4866, 0.9123], ["Y", 0.3557, 0.2685, 0.8589], ["O", 0.5575, 0.606, 0.9099], ["O", 0.9347, 0.1795, 0.9079], ["O", 0.1628, 0.169, 0.8863], ["O", 0.5113, 0.6738, 0.6962], ["O", 0.1774, 0.3416, 0.9625], ["O", 0.2557, 0.3522, 0.7634], ["O", 0.8239, 0.8153, 0.7024], ["Y", 0.294, 0.4726, 0.8037], ["O", 0.3408, 0.6841, 0.6422], ["O", 0.5973, 0.3683, 0.8443], ["O", 0.1865, 0.844, 0.6398], ["O", 0.0031, 0.8735, 0.9119], ["Y", 0.3219, 0.7578, 0.7615], ["O", 0.3581, 0.1649, 0.7089], ["Y", 0.7858, 0.798, 0.9341], ["Y", 0.2646, 0.8164, 0.8536], ["Y", 0.9443, 0.412, 0.7902], ["O", 0.972, 0.9834, 0.9643], ["O", 0.2959, 0.3535, 0.7072], ["Y", 0.6989, 0.1309, 0.7353], ["O", 0.6819, 0.3358, 0.9627], ["O", 0.2665, 0.8419, 0.9024], ["O", 0.3027, 0.7943, 0.7055], ["O", 0.4176, 0.2264, 0.7674], ["O", 0.7929, 0.313, 0.6998], ["O", 0.1439, 0.9195, 0.695], ["O", 0.017, 0.0102, 0.6411], ["Ge", 0.3143, 0.9717, 0.7136], ["Y", 0.6142, 0.4339, 0.929], ["O", 0.1471, 0.5346, 0.7684], ["Y", 0.8636, 0.7652, 0.8063], ["Y", 0.6394, 0.7775, 0.7361], ["O", 0.6539, 0.1734, 0.809], ["O", 0.0749, 0.8519, 0.839]]}, "structure_after_r2scan": {"lattice_angstrom": [[9.228, 5.328, 0.0], [-9.228, 5.328, 0.0], [0.0, 0.0, 45.352]], "sites_fractional": [["Si", 0.0027, 0.5045, 0.6035], ["Si", 0.1707, 0.8363, 0.6049], ["Si", 0.0017, 0.9989, 0.6048], ["Si", 0.164, 0.3307, 0.6052], ["Si", 0.3332, 0.6701, 0.6052], ["Si", 0.3364, 0.1685, 0.6054], ["Si", 0.4974, 0.4977, 0.6054], ["Si", 0.6647, 0.83, 0.6055], ["Si", 0.5022, 0.006, 0.6054], ["Si", 0.674, 0.3372, 0.6046], ["Si", 0.839, 0.6683, 0.6056], ["Si", 0.8289, 0.1588, 0.6036], ["C", 0.1688, 0.6686, 0.5899], ["C", 0.3354, 0.0027, 0.5907], ["C", 0.1681, 0.1667, 0.5911], ["C", 0.3313, 0.4999, 0.5915], ["C", 0.5008, 0.8359, 0.5915], ["C", 0.5024, 0.334, 0.5912], ["C", 0.6667, 0.6644, 0.5918], ["C", 0.8325, 0.9948, 0.5904], ["C", 0.6675, 0.1675, 0.5901], ["C", 0.8361, 0.5027, 0.5899], ["C", 0.002, 0.8338, 0.5906], ["C", 0.9976, 0.3313, 0.5912], ["Si", 0.1675, 0.6675, 0.5489], ["Si", 0.3341, 0.0009, 0.5492], ["Si", 0.1674, 0.1668, 0.5493], ["Si", 0.3331, 0.5002, 0.5495], ["Si", 0.5004, 0.8343, 0.5495], ["Si", 0.5007, 0.3336, 0.5494], ["Si", 0.6671, 0.6665, 0.5496], ["Si", 0.8332, 0.9987, 0.549], ["Si", 0.6667, 0.167, 0.5489], ["Si", 0.834, 0.501, 0.5488], ["Si", 0.0005, 0.8335, 0.5492], ["Si", 0.9997, 0.3332, 0.5492], ["C", 0.1667, 0.5, 0.535], ["C", 0.3333, 0.8333, 0.535], ["C", 0.1667, 1.0, 0.535], ["C", 0.3333, 0.3333, 0.535], ["C", 0.5, 0.6667, 0.535], ["C", 0.5, 0.1667, 0.535], ["C", 0.6667, 0.5, 0.535], ["C", 0.8333, 0.8333, 0.535], ["C", 0.6667, 1.0, 0.535], ["C", 0.8333, 0.3333, 0.535], ["C", 0.0, 0.6667, 0.535], ["C", 0.0, 0.1667, 0.535], ["Si", 0.1667, 0.5, 0.4932], ["Si", 0.3333, 0.8333, 0.4932], ["Si", 0.1667, 1.0, 0.4932], ["Si", 0.3333, 0.3333, 0.4932], ["Si", 0.5, 0.6667, 0.4932], ["Si", 0.5, 0.1667, 0.4932], ["Si", 0.6667, 0.5, 0.4932], ["Si", 0.8333, 0.8333, 0.4932], ["Si", 0.6667, 1.0, 0.4932], ["Si", 0.8333, 0.3333, 0.4932], ["Si", 0.0, 0.6667, 0.4932], ["Si", 0.0, 0.1667, 0.4932], ["C", 0.1667, 0.6667, 0.4793], ["C", 0.3333, 0.0, 0.4793], ["C", 0.1667, 0.1667, 0.4793], ["C", 0.3333, 0.5, 0.4793], ["C", 0.5, 0.8333, 0.4793], ["C", 0.5, 0.3333, 0.4793], ["C", 0.6667, 0.6667, 0.4793], ["C", 0.8333, 0.0, 0.4793], ["C", 0.6667, 0.1667, 0.4793], ["C", 0.8333, 0.5, 0.4793], ["C", 0.0, 0.8333, 0.4793], ["C", 0.0, 0.3333, 0.4793], ["Si", 0.1667, 0.6667, 0.4377], ["Si", 0.3333, 0.0, 0.4377], ["Si", 0.1667, 0.1667, 0.4377], ["Si", 0.3333, 0.5, 0.4377], ["Si", 0.5, 0.8333, 0.4377], ["Si", 0.5, 0.3333, 0.4377], ["Si", 0.6667, 0.6667, 0.4377], ["Si", 0.8333, 0.0, 0.4377], ["Si", 0.6667, 0.1667, 0.4377], ["Si", 0.8333, 0.5, 0.4377], ["Si", 0.0, 0.8333, 0.4377], ["Si", 0.0, 0.3333, 0.4377], ["C", 1.0, 0.5, 0.4239], ["C", 0.1667, 0.8333, 0.4239], ["C", 0.0, 0.0, 0.4239], ["C", 0.1667, 0.3333, 0.4239], ["C", 0.3333, 0.6667, 0.4239], ["C", 0.3333, 0.1667, 0.4239], ["C", 0.5, 0.5, 0.4239], ["C", 0.6667, 0.8333, 0.4239], ["C", 0.5, 1.0, 0.4239], ["C", 0.6667, 0.3333, 0.4239], ["C", 0.8333, 0.6667, 0.4239], ["C", 0.8333, 0.1667, 0.4239], ["Si", 1.0, 0.5, 0.3822], ["Si", 0.1667, 0.8333, 0.3822], ["Si", 0.0, 0.0, 0.3822], ["Si", 0.1667, 0.3333, 0.3822], ["Si", 0.3333, 0.6667, 0.3822], ["Si", 0.3333, 0.1667, 0.3822], ["Si", 0.5, 0.5, 0.3822], ["Si", 0.6667, 0.8333, 0.3822], ["Si", 0.5, 1.0, 0.3822], ["Si", 0.6667, 0.3333, 0.3822], ["Si", 0.8333, 0.6667, 0.3822], ["Si", 0.8333, 0.1667, 0.3822], ["C", 0.1667, 0.6667, 0.3683], ["C", 0.3333, 0.0, 0.3683], ["C", 0.1667, 0.1667, 0.3683], ["C", 0.3333, 0.5, 0.3683], ["C", 0.5, 0.8333, 0.3683], ["C", 0.5, 0.3333, 0.3683], ["C", 0.6667, 0.6667, 0.3683], ["C", 0.8333, 0.0, 0.3683], ["C", 0.6667, 0.1667, 0.3683], ["C", 0.8333, 0.5, 0.3683], ["C", 0.0, 0.8333, 0.3683], ["C", 0.0, 0.3333, 0.3683], ["H", 0.1667, 0.6667, 0.3447], ["H", 0.3333, 0.0, 0.3447], ["H", 0.1667, 0.1667, 0.3447], ["H", 0.3333, 0.5, 0.3447], ["H", 0.5, 0.8333, 0.3447], ["H", 0.5, 0.3333, 0.3447], ["H", 0.6667, 0.6667, 0.3447], ["H", 0.8333, 0.0, 0.3447], ["H", 0.6667, 0.1667, 0.3447], ["H", 0.8333, 0.5, 0.3447], ["H", 0.0, 0.8333, 0.3447], ["H", 0.0, 0.3333, 0.3447], ["Si", 0.0002, 0.5033, 0.9974], ["Si", 0.168, 0.8366, 0.9996], ["Si", 0.0026, 0.0001, 0.9992], ["Si", 0.17, 0.3324, 0.9992], ["Si", 0.3346, 0.6707, 0.9988], ["Si", 0.3373, 0.1684, 0.9975], ["Si", 0.5021, 0.5035, 0.9994], ["Si", 0.6687, 0.8374, 0.9988], ["Si", 0.5038, 0.0014, 0.9984], ["Si", 0.6689, 0.3327, 0.9986], ["Si", 0.8338, 0.6686, 0.0004], ["Si", 0.8383, 0.169, 0.9978], ["C", 0.1654, 0.6671, 0.0132], ["C", 0.3349, 0.0014, 0.0134], ["C", 0.1695, 0.166, 0.0135], ["C", 0.3336, 0.5007, 0.0133], ["C", 0.5, 0.8336, 0.0137], ["C", 0.5015, 0.334, 0.0129], ["C", 0.6662, 0.668, 0.0141], ["C", 0.8347, 0.0017, 0.0134], ["C", 0.6696, 0.1665, 0.013], ["C", 0.8328, 0.4989, 0.0135], ["C", 0.0002, 0.8331, 0.0144], ["C", 0.0025, 0.3357, 0.0126], ["Si", 0.1665, 0.6668, 0.0548], ["Si", 0.3342, 0.001, 0.0549], ["Si", 0.168, 0.167, 0.0549], ["Si", 0.3337, 0.5007, 0.0549], ["Si", 0.5005, 0.8339, 0.055], ["Si", 0.5006, 0.3337, 0.0547], ["Si", 0.6668, 0.6674, 0.0552], ["Si", 0.834, 0.0009, 0.0549], ["Si", 0.6678, 0.167, 0.0547], ["Si", 0.8338, 0.5, 0.0549], ["Si", 0.0006, 0.8339, 0.0554], ["Si", 0.0008, 0.3345, 0.0545], ["C", 0.1667, 0.5, 0.0693], ["C", 0.3333, 0.8333, 0.0693], ["C", 0.1667, 1.0, 0.0693], ["C", 0.3333, 0.3333, 0.0693], ["C", 0.5, 0.6667, 0.0693], ["C", 0.5, 0.1667, 0.0693], ["C", 0.6667, 0.5, 0.0693], ["C", 0.8333, 0.8333, 0.0693], ["C", 0.6667, 1.0, 0.0693], ["C", 0.8333, 0.3333, 0.0693], ["C", 0.0, 0.6667, 0.0693], ["C", 0.0, 0.1667, 0.0693], ["Si", 0.1667, 0.5, 0.111], ["Si", 0.3333, 0.8333, 0.111], ["Si", 0.1667, 1.0, 0.111], ["Si", 0.3333, 0.3333, 0.111], ["Si", 0.5, 0.6667, 0.111], ["Si", 0.5, 0.1667, 0.111], ["Si", 0.6667, 0.5, 0.111], ["Si", 0.8333, 0.8333, 0.111], ["Si", 0.6667, 1.0, 0.111], ["Si", 0.8333, 0.3333, 0.111], ["Si", 0.0, 0.6667, 0.111], ["Si", 0.0, 0.1667, 0.111], ["C", 0.1667, 0.6667, 0.1249], ["C", 0.3333, 0.0, 0.1249], ["C", 0.1667, 0.1667, 0.1249], ["C", 0.3333, 0.5, 0.1249], ["C", 0.5, 0.8333, 0.1249], ["C", 0.5, 0.3333, 0.1249], ["C", 0.6667, 0.6667, 0.1249], ["C", 0.8333, 0.0, 0.1249], ["C", 0.6667, 0.1667, 0.1249], ["C", 0.8333, 0.5, 0.1249], ["C", 0.0, 0.8333, 0.1249], ["C", 0.0, 0.3333, 0.1249], ["Si", 0.1667, 0.6667, 0.1666], ["Si", 0.3333, 0.0, 0.1666], ["Si", 0.1667, 0.1667, 0.1666], ["Si", 0.3333, 0.5, 0.1666], ["Si", 0.5, 0.8333, 0.1666], ["Si", 0.5, 0.3333, 0.1666], ["Si", 0.6667, 0.6667, 0.1666], ["Si", 0.8333, 0.0, 0.1666], ["Si", 0.6667, 0.1667, 0.1666], ["Si", 0.8333, 0.5, 0.1666], ["Si", 0.0, 0.8333, 0.1666], ["Si", 0.0, 0.3333, 0.1666], ["C", 1.0, 0.5, 0.1803], ["C", 0.1667, 0.8333, 0.1803], ["C", 0.0, 0.0, 0.1803], ["C", 0.1667, 0.3333, 0.1803], ["C", 0.3333, 0.6667, 0.1803], ["C", 0.3333, 0.1667, 0.1803], ["C", 0.5, 0.5, 0.1803], ["C", 0.6667, 0.8333, 0.1803], ["C", 0.5, 1.0, 0.1803], ["C", 0.6667, 0.3333, 0.1803], ["C", 0.8333, 0.6667, 0.1803], ["C", 0.8333, 0.1667, 0.1803], ["Si", 1.0, 0.5, 0.2221], ["Si", 0.1667, 0.8333, 0.2221], ["Si", 0.0, 0.0, 0.2221], ["Si", 0.1667, 0.3333, 0.2221], ["Si", 0.3333, 0.6667, 0.2221], ["Si", 0.3333, 0.1667, 0.2221], ["Si", 0.5, 0.5, 0.2221], ["Si", 0.6667, 0.8333, 0.2221], ["Si", 0.5, 1.0, 0.2221], ["Si", 0.6667, 0.3333, 0.2221], ["Si", 0.8333, 0.6667, 0.2221], ["Si", 0.8333, 0.1667, 0.2221], ["C", 0.1667, 0.6667, 0.236], ["C", 0.3333, 0.0, 0.236], ["C", 0.1667, 0.1667, 0.236], ["C", 0.3333, 0.5, 0.236], ["C", 0.5, 0.8333, 0.236], ["C", 0.5, 0.3333, 0.236], ["C", 0.6667, 0.6667, 0.236], ["C", 0.8333, 0.0, 0.236], ["C", 0.6667, 0.1667, 0.236], ["C", 0.8333, 0.5, 0.236], ["C", 0.0, 0.8333, 0.236], ["C", 0.0, 0.3333, 0.236], ["H", 0.1667, 0.6667, 0.2596], ["H", 0.3333, 0.0, 0.2596], ["H", 0.1667, 0.1667, 0.2596], ["H", 0.3333, 0.5, 0.2596], ["H", 0.5, 0.8333, 0.2596], ["H", 0.5, 0.3333, 0.2596], ["H", 0.6667, 0.6667, 0.2596], ["H", 0.8333, 0.0, 0.2596], ["H", 0.6667, 0.1667, 0.2596], ["H", 0.8333, 0.5, 0.2596], ["H", 0.0, 0.8333, 0.2596], ["H", 0.0, 0.3333, 0.2596], ["O", 0.3498, 0.1708, 0.9614], ["O", 0.5224, 0.9086, 0.859], ["O", 0.0082, 0.2928, 0.8178], ["Ge", 0.7651, 0.4371, 0.7205], ["Y", 0.4784, 0.8571, 0.6743], ["Y", 0.5294, 0.2162, 0.6721], ["O", 0.5352, 0.8846, 0.7607], ["O", 0.9207, 0.6069, 0.7172], ["Y", 0.3439, 0.9836, 0.9328], ["Y", 0.5452, 0.1415, 0.8598], ["Y", 0.8294, 0.975, 0.6723], ["O", 0.0289, 0.5455, 0.8557], ["O", 0.3278, 0.6683, 0.9633], ["O", 0.6497, 0.814, 0.8954], ["O", 0.4858, 0.4928, 0.6416], ["O", 0.7567, 0.7175, 0.7613], ["O", 0.2774, 0.435, 0.8541], ["O", 0.8168, 0.1356, 0.6393], ["O", 0.0174, 0.9033, 0.7864], ["Y", 0.0882, 0.3321, 0.7313], ["Y", 0.885, 0.9045, 0.8714], ["O", 0.2875, 0.8278, 0.8061], ["O", 0.6897, 0.3418, 0.6403], ["Ge", 0.3026, 0.2474, 0.7395], ["Y", 0.4941, 0.636, 0.8624], ["Y", 0.0744, 0.6862, 0.6742], ["O", 0.5072, 0.0217, 0.6416], ["O", 0.6675, 0.8363, 0.9636], ["O", 0.1091, 0.4813, 0.6947], ["O", 0.8515, 0.1778, 0.9618], ["O", 0.2085, 0.1988, 0.8128], ["O", 0.8018, 0.5073, 0.8094], ["Y", 0.7987, 0.5142, 0.8616], ["Y", 0.0082, 0.3356, 0.8664], ["Y", 0.281, 0.5034, 0.9335], ["O", 0.154, 0.3224, 0.6415], ["O", 0.6751, 0.961, 0.706], ["O", 0.7284, 0.3548, 0.7555], ["Y", 0.3041, 0.4989, 0.6717], ["Ge", 0.6356, 0.9736, 0.9004], ["O", 0.5007, 0.9997, 0.9633], ["O", 0.8307, 0.6698, 0.965], ["O", 0.1652, 0.8405, 0.9639], ["O", 0.0086, 0.5135, 0.6394], ["O", 0.7959, 0.9355, 0.8186], ["Y", 0.9309, 0.3222, 0.6667], ["O", 0.1104, 0.122, 0.7461], ["O", 0.7759, 0.2972, 0.8749], ["O", 0.4316, 0.1741, 0.9002], ["Y", 0.5718, 0.9088, 0.8115], ["O", 0.9888, 0.5065, 0.9613], ["O", 0.8841, 0.1971, 0.7609], ["O", 0.988, 0.1749, 0.6922], ["Y", 0.9716, 0.8316, 0.7377], ["Y", 0.2488, 0.0153, 0.7958], ["O", 0.226, 0.8956, 0.75], ["Y", 0.9979, 0.6979, 0.9316], ["O", 0.6201, 0.4337, 0.7013], ["O", 0.3077, 0.0346, 0.8443], ["O", 0.847, 0.6687, 0.6416], ["Y", 0.8325, 0.3256, 0.9293], ["Y", 0.0104, 0.1409, 0.9312], ["Y", 0.6698, 0.6186, 0.671], ["O", 0.7669, 0.4994, 0.9124], ["Y", 0.1694, 0.1353, 0.6744], ["O", 0.6954, 0.6589, 0.8509], ["O", 0.3427, 0.1749, 0.642], ["O", 0.6566, 0.8202, 0.6421], ["Y", 0.582, 0.3311, 0.7971], ["Y", 0.984, 0.0983, 0.7924], ["O", 0.4403, 0.6637, 0.8086], ["O", 0.5014, 0.5064, 0.9632], ["O", 0.4825, 0.0375, 0.7044], ["O", 0.0607, 0.3766, 0.9136], ["Y", 0.2898, 0.2243, 0.8603], ["O", 0.4641, 0.5123, 0.9062], ["O", 0.8276, 0.0962, 0.9006], ["O", 0.0815, 0.1275, 0.8832], ["O", 0.4978, 0.6631, 0.6942], ["O", 0.1752, 0.3235, 0.9632], ["O", 0.3082, 0.3988, 0.7593], ["O", 0.8067, 0.801, 0.7026], ["Y", 0.2544, 0.4374, 0.8052], ["O", 0.3338, 0.6766, 0.6415], ["O", 0.5383, 0.3374, 0.8438], ["O", 0.1781, 0.8378, 0.6401], ["O", 0.9023, 0.8173, 0.9114], ["Y", 0.2905, 0.7352, 0.7661], ["O", 0.3341, 0.1471, 0.7089], ["Y", 0.6873, 0.6998, 0.9329], ["Y", 0.1807, 0.7877, 0.8548], ["Y", 0.9074, 0.3849, 0.7912], ["O", 0.006, 0.9998, 0.9641], ["O", 0.2759, 0.3361, 0.7049], ["Y", 0.6648, 0.1063, 0.7384], ["O", 0.6689, 0.3258, 0.9626], ["O", 0.1983, 0.8049, 0.903], ["O", 0.2771, 0.7812, 0.7019], ["O", 0.4042, 0.2041, 0.7655], ["O", 0.7673, 0.2905, 0.7013], ["O", 0.1152, 0.9073, 0.6961], ["O", 0.0026, 0.0013, 0.6408], ["Ge", 0.2894, 0.9536, 0.7132], ["Y", 0.5244, 0.3554, 0.9311], ["O", 0.1219, 0.5057, 0.7714], ["Y", 0.8207, 0.7328, 0.8082], ["Y", 0.6226, 0.7631, 0.7334], ["O", 0.6153, 0.1512, 0.8082], ["O", 0.9812, 0.7904, 0.8473]]}, "definitions": "The barrier for holes is the channel's valence edge less the insulator's, and that for electrons is the insulator's conduction edge less the channel's. By our own rule, the glass's valence edge passes over one filled level for every 20 anions, which in oxides usually puts it 0.2 to 0.7 eV under the highest, and with nitrogen can put it further. Its conduction edge passes over up to as many empty levels that are spread over fewer than ten atoms.", "notes_on_the_results": {"why_null": "Most of this design's stacks have no gap, so charge can cross their interfaces and pin the line-up. The mean barriers are left null, as are those of each stack with no gap."}, "run_times": ["r²SCAN and HSE06 on the channel's crystal (8 atoms): 8 s on 16 vCPUs (Intel Xeon).", "melt, quench and vibrations of the glass with PET-MAD, 6 runs (102 atoms): 1,871 to 2,414 s each on 4 vCPUs (AMD EPYC).", "r²SCAN relaxation of the glass in the DFT code, 6 runs (102 atoms): 98 to 624 s each on 16 vCPUs (AMD EPYC, Intel Xeon).", "levels of the glass in the DFT code, once with HSE06 and twice with dielectric-dependent PBE0, 6 runs (102 atoms): 243 to 531 s each on 16 vCPUs (AMD EPYC, Intel Xeon).", "melt and quench of the insulator on the channel with PET-MAD, 10 runs (277 atoms): 1,085 to 1,620 s each on 16 vCPUs (AMD EPYC, Intel Xeon).", "r²SCAN relaxation of the stack in the DFT code, 10 runs (373 atoms): 204 to 684 s each on 16 vCPUs (AMD EPYC, Intel Xeon)."]}